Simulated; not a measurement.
{"formula": "AgPd2Rh3Se8", "space_group": "R3m", "property": "electric field gradients and quadrupole couplings", "method": {"name": "r²SCAN", "program": "dft", "known_error": "In our tests on 74 crystals, 83 quadrupole couplings of various elements lay typically 10% from the measured ones, and within 25% four times in five, though small ones can be far off."}, "notes": ["The gradients are for atoms at rest. Vzz is the tensor's principal value of largest size. A site's number counts its element's sites in the structure's order."], "caution": "Some of these results are doubtful; see the notes after them.", "structure": {"cell": {"a": 7.405, "c": 18.416}, "sites": [["Ag", "3a", 0, 0, 0], ["Pd", "3a", 0, 0, 0.2532], ["Pd", "3a", 0, 0, 0.6267], ["Rh", "9b", 0.1668, 0.8332, 0.4605], ["Se", "3a", 0, 0, 0.3894], ["Se", "3a", 0, 0, 0.862], ["Se", "9b", 0.148, 0.852, 0.7172], ["Se", "9b", 0.1809, 0.8191, 0.205]], "relaxed_in": "r²SCAN", "starting_structure": "a calculated one from the Alexandria database"}, "values": {"sites": {"Ag": {"Vzz_1e21_V_per_m2": -1.66, "asymmetry": 0.0, "Vzz_axis": "along c (towards a neighbouring Se)"}, "Pd1": {"Vzz_1e21_V_per_m2": null}, "Pd2": {"Vzz_1e21_V_per_m2": null}, "Rh": {"Vzz_1e21_V_per_m2": -3.23, "asymmetry": 0.17}, "Se1": {"Vzz_1e21_V_per_m2": 2.83, "asymmetry": 0.0}, "Se2": {"Vzz_1e21_V_per_m2": -0.05, "asymmetry": 0.0}, "Se3": {"Vzz_1e21_V_per_m2": 6.75, "asymmetry": 0.03}, "Se4": {"Vzz_1e21_V_per_m2": 9.03, "asymmetry": 0.29}}}, "ground_state": {"method": "r²SCAN", "program": "dft", "energy_above_hull_meV_per_atom": 25, "magnetic_order": "none"}, "notes_on_the_results": {"notes": ["In 10²¹ V/m², Vzz comes out as +0.62 (asymmetry 0.00) at Pd1 and −3.18 (asymmetry 0.00) at Pd2. That isn't given as a value, since it's what is left of large parts that cancel, on which our codes have disagreed.", "By Löwdin's projections, Ag's d orbitals hold 9.79 electrons, and dxy + dx²−y² − (dxz + dyz)/2 − dz² is +0.01, with z along the axis of Vzz. These counts move charge from anions to cations, so they compare only between sites with like neighbours, and to about 0.03 electron. A positive imbalance makes Vzz more positive, but uneven p orbitals, which aren't counted, often outweigh it.", "At Rh, Se1, Se2, Se3 and Se4, a coarser mesh of k-points may change the gradient by up to a quarter, or by 0.04 × 10²¹ V/m² where it is small."]}, "run_times": {"this_property": ["r²SCAN single point with electric field gradients, 2 runs (14 atoms): 20 s (7×7×7 k-mesh) and 39 s (9×9×9 k-mesh) on 16 vCPUs (Intel Xeon).", "r²SCAN single point (14 atoms, 7×7×7 k-mesh): 14 s on 16 vCPUs (AMD EPYC).", "Together these used 19 vCPU-minutes."]}}